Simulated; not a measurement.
{"formula": "CaFeO2I", "space_group": "C2/m", "property": "electric field gradients and quadrupole couplings", "method": {"name": "r²SCAN+U (U = 2.5 eV on Fe)", "program": "dft", "known_error": "In our tests on 74 crystals, none a known magnet or with a U, 83 quadrupole couplings lay typically 10% from the measured ones, but small ones can be far off, and in four salts with nearly degenerate d orbitals Fe's Mössbauer splittings were mostly 1.6 to 3 times too large."}, "notes": ["The gradients are for atoms at rest. Vzz is the tensor's principal value of largest size. A coupling is the size of eQVzz/h, for the isotope's tabulated quadrupole moment Q (Stone, IAEA, INDC(NDS)-0833, 2021). A site's number counts its element's sites in the structure's order.", "Spin–orbit coupling is left out, which can move the gradients at and beside I. In our tests it moved some heavy elements' by next to nothing, and Bi's in Bi₂Se₃ by over half.", "The gradients are those of the magnetic state, whose order, uneven filling of the orbitals or slight distortion can give a site a gradient or an asymmetry that the structure's symmetry forbids. Where it makes a site's atoms differ, the largest is given. An NQR line leaves out the hyperfine field of that order, which would split it.", "The remaining notes are on the crystal's structure and ground state.", "In our tests on oxides, the gap in r²SCAN with a U missed measured ones by 0.5 eV on average, and was about as often too wide as too narrow.", "r²SCAN+U can choose the wrong magnetic order, or give one to a crystal that really has none."], "caution": "Some of these results are doubtful; see the notes after them.", "values": {"sites": {"Ca": {"Vzz_1e21_V_per_m2": -3.08, "asymmetry": 0.21, "isotope": "43Ca", "quadrupole_coupling_size_MHz": 3.04, "highest_NQR_line_MHz": 0.649}, "Fe": {"Vzz_1e21_V_per_m2": -6.26, "asymmetry": 0.57}, "O1": {"Vzz_1e21_V_per_m2": 3.71, "asymmetry": 0.61, "isotope": "17O", "quadrupole_coupling_size_MHz": 2.3, "highest_NQR_line_MHz": 0.649}, "O2": {"Vzz_1e21_V_per_m2": -3.53, "asymmetry": 0.56, "isotope": "17O", "quadrupole_coupling_size_MHz": 2.18, "highest_NQR_line_MHz": 0.622}, "I": {"Vzz_1e21_V_per_m2": 12.5, "asymmetry": 0.81, "Vzz_axis": "along a", "isotope": "127I", "quadrupole_coupling_size_MHz": 208, "highest_NQR_line_MHz": 56.8}}}, "structure": {"cell": {"a": 9.971, "b": 3.955, "c": 10.973, "beta": 100.94}, "sites": [["Ca", "4i", 0.0919, 0, 0.2239], ["Fe", "4i", 0.3618, 0, 0.0001], ["O", "4i", 0.1769, 0, 0.036], ["O", "4i", 0.4802, 0, 0.8731], ["I", "4i", 0.1712, 0, 0.6522]], "relaxed_in": "r²SCAN+U (U = 2.5 eV on Fe)", "starting_structure": "a calculated one from the Open Quantum Materials Database"}, "ground_state": {"method": "r²SCAN+U", "program": "dft", "energy_above_hull_meV_per_atom": 28, "magnetic_order": "antiferromagnetic"}, "notes_on_the_results": {"notes": ["By Löwdin's projections, I's p orbital along the axis of Vzz holds 1.78 electrons, and the two across it 1.85 each on average. These counts move charge from anions to cations, so they compare only between sites with like neighbours, and to about 0.03 electron. In our tests an imbalance of under 0.2 electron followed the gradient poorly.", "Where the asymmetry is near 1, Vzz's sign and axis say little.", "The remaining notes are on the crystal's structure and ground state.", "The crystal's relaxation moved far from the starting structure."]}, "run_times": {"this_property": ["r²SCAN+U single point with electric field gradients (20 atoms, 105 k-points, spin-polarised): 50 s on 16 vCPUs (Intel Xeon).", "r²SCAN+U single point (20 atoms, 105 k-points, spin-polarised): 24 s on 16 vCPUs (AMD EPYC).", "Together these used 20 vCPU-minutes."]}}